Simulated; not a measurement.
{"guest": "O", "face": "Nb(110)", "about": "O on the face and between the atoms under it. That bears on whether it gathers at the face of a growing film of Nb, or is buried in it.", "coverage": "1 O atom in the cell, or 1.6 on each nm²", "method": "Plane-wave PAW DFT in VASP 6.6.1, with its usual datasets at 450 eV. rev-vdW-DF2 made the structures, from the proposals of the learned potential PET-MAD. RPBE, BEEF-vdW and r²SCAN+rVV10 are single points on those, with all lengths scaled to each one's own lattice. The face is an ideal one, in a small cell with no other defect, and energies are electronic unless they say otherwise. The slab is Nb48, 11.6 Å thick with its lowest 16 atoms held, in a cell of 0.61 nm² by 25.1 Å. Its k-mesh is 3×3 for structures and 4×4 shifted for energies, which are extrapolated from a Gaussian smearing of 0.2 eV, and have a dipole correction. The slab's runs have no spin, and each state was tested for a magnet from one start in rev-vdW-DF2. Against rev-vdW-DF2's, lengths are +1.2% in RPBE, +0.8% in BEEF-vdW, +0.1% in r²SCAN+rVV10. A depth is measured from the surface that a ball of radius 4 Å traces as it rolls over the film's nuclei. An atom is on the face where that is negative, shallow down to 2.15 Å, and deep from there to 4.3 Å.", "search": "PET-MAD relaxed 63 starts of the atom, on the face and under it, and found 6 minima that leave the other atoms on their sites. DFT relaxed the lowest few of each zone. A zone's state is the lowest that ended there. Any structure in which whole planes of the film had slid was set aside, even if lower, since these values are for the unfaulted film. PET-MAD then tried 8 bands between near minima, and 48 pushes of the atom. A top is the highest saddle that DFT converged on the lowest route that was found between two states, and was followed down on both sides. A route may begin at any site on the face whose depth is less than −0.8 Å, since moves along the face are taken to be easier. A lower state or route may exist, and a hop this near the face needn't have the bulk's barrier. Last, as a test, each buried state with a film atom over 0.6 Å off its clean site was shaken at random, by about 0.08 Å an atom, and relaxed again. One such shake can miss an unstable state.", "known_errors": ["Our check against measurements, mostly quoted ones, had only lone atoms in pure metals, with no halogen and only two on a lattice site. It added the interstitials' zero-point energies. For the deepest H's energy against the enthalpy of solution in the bulk, in 14 cases (H), rev-vdW-DF2 was off by a mean 0.11 eV (24% of their mean size), and by 21% in the changes between them, which met our mark. The first figure is 42% in RPBE, 52% in BEEF-vdW and 23% in r²SCAN+rVV10. For the face's state against the deepest, beside the enthalpy of segregation, in 15 cases (C, S, Si and H), rev-vdW-DF2 was off by a mean 0.29 eV (23% of their mean size), and by 56% in the changes between them, which missed our mark. The first figure is 25% in RPBE, 25% in BEEF-vdW and 30% in r²SCAN+rVV10. Those on a lattice site were off by 0.70 eV (50%) and 0.75 eV (79%), against measurements that we had marked beforehand as weak.", "For the barriers against measured ones, most of which are of diffusion in the bulk and were set beside the inner hop's, in 15 cases (C, H, N and O), rev-vdW-DF2 was off by a mean 0.24 eV (18% of their mean size), and by 34% in the changes between them, which missed our mark. The first figure is 17% in RPBE, 19% in BEEF-vdW and 19% in r²SCAN+rVV10.", "In random samples, the differences between a case's states and tops moved by a mean 0.01 eV (1% of their mean size) and at most 0.10 eV, in 174 cases, with two more k-points each way in rev-vdW-DF2. Lone atoms' formation energies then moved by a mean 0.01 eV (1% of their mean size) and at most 0.14 eV, in 171 cases. The Bader charges' grid wasn't tested.", "Our DFT code, a second code with its own datasets, differed on the energies between states and tops by a mean 0.02 eV (1% of their mean size) and at most 0.14 eV, in 122 cases, and in r²SCAN+rVV10 by a mean 0.02 eV (1% of their mean size) and at most 0.15 eV, in 122 cases. It didn't repeat the formation energies.", "On lattice sites, a larger slab moved those differences in rev-vdW-DF2 by a mean 0.11 eV (13% of their mean size) and at most 0.53 eV, in 18 cases, and the formation energies by a mean 0.09 eV (5% of their mean size) and at most 0.59 eV, in 20 cases.", "Between the atoms, a larger slab moved those differences in rev-vdW-DF2 by a mean 0.08 eV (4% of their mean size) and at most 0.37 eV, in 9 cases, and the formation energies by a mean 0.05 eV (4% of their mean size) and at most 0.20 eV, in 9 cases.", "With three times the starts, on the same potential, 1 of 119 states and 1 of 15 tops were new or over 0.05 eV lower."], "states": {"on the face": {"formation_energy_eV": {"from": "H2O less H2, in the gas", "rev-vdW-DF2": -2.49, "RPBE": -2.14, "BEEF-vdW": -2.37, "r²SCAN+rVV10": -2.7, "range": "0.56 eV, 23% of their mean size", "signs": "agree"}, "in_rev-vdW-DF2": {"depth_Å": -1.47, "height_over_the_clean_face's_outermost_atoms_Å": 1.16, "nearest_neighbours_Å": {"Nb": [2.03, 2.04, 2.12]}, "bader_charge_e": -1.18, "largest_move_of_a_film_atom_Å": 0.2, "strain_energy_of_the_film_without_its_guests_on_the_structures_mesh_eV": 0.16, "wavenumbers_cm-1": "275 380 457", "it_and_its_neighbours_Å": "O 0.00 0.00 1.16; Nb -1.68 0.38 0.07; Nb 0.91 -1.46 0.07; Nb 1.05 1.48 0.07"}}, "shallow": {"formation_energy_eV": {"from": "H2O less H2, in the gas", "rev-vdW-DF2": -1.1, "RPBE": -0.46, "BEEF-vdW": -0.77, "r²SCAN+rVV10": -1.37, "range": "0.91 eV, 98% of their mean size", "signs": "agree"}, "energy_over_that_on_the_face_eV": {"rev-vdW-DF2": 1.39, "RPBE": 1.67, "BEEF-vdW": 1.61, "r²SCAN+rVV10": 1.34, "range": "0.33 eV, 22% of their mean size", "signs": "agree"}, "in_rev-vdW-DF2": {"depth_Å": 0.65, "height_over_the_clean_face's_outermost_atoms_Å": -0.93, "nearest_neighbours_Å": {"Nb": [2.04, 2.09, 2.23, 2.23, 2.28, 2.28]}, "bader_charge_e": -1.33, "largest_move_of_a_film_atom_Å": 0.63, "strain_energy_of_the_film_without_its_guests_on_the_structures_mesh_eV": 0.89, "wavenumbers_cm-1": "325 344 572", "it_and_its_neighbours_Å": "O 0.00 0.00 -0.93; Nb 0.88 1.24 0.43; Nb -0.83 -1.17 -2.45; Nb -2.04 -0.08 -0.03; Nb 0.61 -1.95 -0.03; Nb -0.67 1.81 -2.14; Nb 1.93 -0.03 -2.14"}}, "deep": {"formation_energy_eV": {"from": "H2O less H2, in the gas", "rev-vdW-DF2": -1.7, "RPBE": -1.06, "BEEF-vdW": -1.37, "r²SCAN+rVV10": -2.0, "range": "0.94 eV, 61% of their mean size", "signs": "agree"}, "energy_over_that_on_the_face_eV": {"rev-vdW-DF2": 0.79, "RPBE": 1.08, "BEEF-vdW": 1.01, "r²SCAN+rVV10": 0.7, "range": "0.38 eV, 42% of their mean size", "signs": "agree"}, "in_rev-vdW-DF2": {"depth_Å": 3.15, "height_over_the_clean_face's_outermost_atoms_Å": -3.37, "nearest_neighbours_Å": {"Nb": [2.04, 2.05, 2.25, 2.25, 2.27, 2.27]}, "bader_charge_e": -1.34, "largest_move_of_a_film_atom_Å": 0.48, "strain_energy_of_the_film_without_its_guests_on_the_structures_mesh_eV": 0.92, "wavenumbers_cm-1": "352 368 639", "it_and_its_neighbours_Å": "O 0.00 0.00 -3.37; Nb 0.82 1.16 -1.90; Nb -0.84 -1.19 -4.80; Nb 1.94 -0.02 -4.50; Nb -0.67 1.82 -4.50; Nb -1.95 0.01 -2.20; Nb 0.66 -1.83 -2.20"}}}, "barriers": {"rates": "By transition-state theory for one atom, at kT/h over the highest in free energy of the top and the two states, with no tunnelling or count of equivalent paths. Only that atom vibrates, harmonically and as in rev-vdW-DF2, with modes under 50 cm⁻¹ raised to that. At a top it has the two modes across its own motion.", "°C": [200, 300, 400], "from the face to the shallow state": {"route": "PET-MAD's route has 2 saddles, of which DFT tried the highest 1.", "inward": {"barrier_eV": {"rev-vdW-DF2": 1.69, "RPBE": 1.88, "BEEF-vdW": 1.83, "r²SCAN+rVV10": 1.69, "range": "0.19 eV, 11% of their mean size"}, "rev-vdW-DF2_zero_point_change_to_the_top_eV": -0.01, "rev-vdW-DF2_prefactor_at_300_°C_per_s": "5.5e+12", "log10_rate_constant_per_s": {"rev-vdW-DF2": [-5.1, -2.0, 0.2], "RPBE": [-7.1, -3.7, -1.2], "BEEF-vdW": [-6.7, -3.3, -0.9], "r²SCAN+rVV10": [-5.2, -2.0, 0.2], "range": [2.0, 1.7, 1.4]}}, "outward": {"barrier_eV": {"rev-vdW-DF2": 0.3, "RPBE": 0.2, "BEEF-vdW": 0.22, "r²SCAN+rVV10": 0.36, "range": "0.16 eV, 59% of their mean size"}, "rev-vdW-DF2_zero_point_change_to_the_top_eV": -0.02, "rev-vdW-DF2_prefactor_at_300_°C_per_s": "6.5e+12", "log10_rate_constant_per_s": {"rev-vdW-DF2": [9.8, 10.4, 10.7], "RPBE": [10.8, 11.2, 11.5], "BEEF-vdW": [10.6, 11.0, 11.3], "r²SCAN+rVV10": [9.2, 9.9, 10.3], "range": [1.6, 1.3, 1.2]}}, "top_in_rev-vdW-DF2": {"depth_Å": 0.0, "height_over_the_clean_face's_outermost_atoms_Å": -0.41, "nearest_neighbours_Å": {"Nb": [2.01, 2.05, 2.06, 2.2]}, "bader_charge_e": -1.28, "largest_move_of_a_film_atom_Å": 0.58, "strain_energy_of_the_film_without_its_guests_on_the_structures_mesh_eV": 0.79, "wavenumbers_cm-1": "387 522", "it_and_its_neighbours_Å": "O 0.00 0.00 -0.41; Nb 1.07 1.59 0.20; Nb 0.71 -1.87 0.03; Nb -2.02 0.08 0.02; Nb -0.62 -0.84 -2.34"}, "minima_on_its_two_sides_in_rev-vdW-DF2": {"outer": {"is": "on the face", "depth_Å": -1.46, "eV_against_the_top_on_the_structures_mesh": -1.75}, "inner": {"is": "shallow", "depth_Å": 0.65, "eV_against_the_top_on_the_structures_mesh": -0.32}}}, "from the shallow state to the deep state": {"route": "PET-MAD's route has 2 saddles, of which DFT tried the highest 2.", "inward": {"barrier_eV": {"rev-vdW-DF2": 0.9, "RPBE": 0.79, "BEEF-vdW": 0.83, "r²SCAN+rVV10": 0.97, "range": "0.18 eV, 21% of their mean size"}, "rev-vdW-DF2_zero_point_change_to_the_top_eV": -0.01, "rev-vdW-DF2_prefactor_at_300_°C_per_s": "5.5e+12", "log10_rate_constant_per_s": {"rev-vdW-DF2": [3.2, 4.9, 6.1], "RPBE": [4.4, 5.9, 6.9], "BEEF-vdW": [4.0, 5.5, 6.6], "r²SCAN+rVV10": [2.5, 4.3, 5.6], "range": [1.9, 1.6, 1.3]}}, "outward": {"barrier_eV": {"rev-vdW-DF2": 1.51, "RPBE": 1.38, "BEEF-vdW": 1.44, "r²SCAN+rVV10": 1.61, "range": "0.23 eV, 15% of their mean size"}, "rev-vdW-DF2_zero_point_change_to_the_top_eV": -0.02, "rev-vdW-DF2_prefactor_at_300_°C_per_s": "6.4e+12", "log10_rate_constant_per_s": {"rev-vdW-DF2": [-3.1, -0.3, 1.7], "RPBE": [-1.8, 0.8, 2.6], "BEEF-vdW": [-2.3, 0.4, 2.2], "r²SCAN+rVV10": [-4.2, -1.2, 0.9], "range": [2.4, 2.0, 1.7]}}, "top_in_rev-vdW-DF2": {"depth_Å": 1.45, "height_over_the_clean_face's_outermost_atoms_Å": -1.5, "nearest_neighbours_Å": {"Nb": [1.97, 2.02, 2.02, 2.1]}, "bader_charge_e": -1.28, "largest_move_of_a_film_atom_Å": 0.44, "strain_energy_of_the_film_without_its_guests_on_the_structures_mesh_eV": 0.97, "wavenumbers_cm-1": "507 534", "it_and_its_neighbours_Å": "O 0.00 0.00 -1.50; Nb 0.38 0.54 0.36; Nb -1.22 1.42 -2.25; Nb 1.75 -0.68 -2.25; Nb -1.14 -1.61 -2.20"}, "minima_on_its_two_sides_in_rev-vdW-DF2": {"outer": {"is": "shallow", "depth_Å": 0.67, "eV_against_the_top_on_the_structures_mesh": -0.92}, "inner": {"is": "shallow", "depth_Å": 2.08, "eV_against_the_top_on_the_structures_mesh": -0.77}}}}, "run_times": ["rev-vdW-DF2 single points on a crystal at several volumes in VASP (1 atoms): 382 s on 16 vCPUs (AMD EPYC).", "RPBE single points on a crystal at several volumes in VASP (1 atoms): 25 s on 16 vCPUs (Intel Xeon).", "BEEF-vdW single points on a crystal at several volumes in VASP (1 atoms): 380 s on 16 vCPUs (AMD EPYC).", "r²SCAN+rVV10 single points on a crystal at several volumes in VASP (1 atoms): 96 s on 16 vCPUs (AMD EPYC).", "a search with the learned potential PET-MAD, 6 runs (48 to 49 atoms): 18 to 1,150 s each on 16 vCPUs (AMD EPYC).", "rev-vdW-DF2 relaxation of a slab in VASP, with the learned potential PET-MAD choosing the steps, 9 runs (48 to 49 atoms): 943 to 3,664 s each on 16 vCPUs (AMD EPYC, Intel Xeon).", "rev-vdW-DF2 single point on a slab in VASP, with Bader's charges by critic2, 6 runs (48 to 49 atoms): 709 to 1,199 s each on 16 vCPUs (AMD EPYC, Intel Xeon).", "RPBE, BEEF-vdW and r²SCAN+rVV10 single points on a slab in VASP, 6 runs (48 to 49 atoms): 2,618 to 6,128 s each on 16 vCPUs (AMD EPYC, Intel Xeon).", "rev-vdW-DF2 test for spin in VASP (48 atoms): 1,740 s on 16 vCPUs (AMD EPYC).", "rev-vdW-DF2 test for spin, force constants of a guest, and single point without it in VASP, 5 runs (49 atoms): 3,140 to 4,989 s each on 16 vCPUs (AMD EPYC, Intel Xeon).", "rev-vdW-DF2 search for a saddle in VASP, with the learned potential PET-MAD choosing the steps, 3 runs (49 atoms): 2,206 to 4,582 s each on 16 vCPUs (AMD EPYC).", "rev-vdW-DF2 relaxations from a saddle's two sides in VASP, with the learned potential PET-MAD choosing the steps, 2 runs (49 atoms): 6,270 to 8,054 s each on 16 vCPUs (Intel Xeon).", "rev-vdW-DF2 band between two minima in VASP, with the learned potential PET-MAD choosing the steps (49 atoms): 16,682 s on 32 vCPUs (Intel Xeon).", "rev-vdW-DF2 relaxation of a molecule, and its single points in four functionals, in VASP, 2 runs (2 to 3 atoms): 132 to 209 s each on 16 vCPUs (AMD EPYC)."]}